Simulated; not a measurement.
{"formula": "Mn5Co4Ru", "space_group": "P4/mmm", "property": "magnetocrystalline anisotropy and orbital moments", "method": {"name": "r²SCAN with spin–orbit coupling, in the projected form, by second variation, summed by tetrahedra", "program": "dft", "known_error": "On 20 ferromagnetic metals in our tests, given their measured structures and orders, it had the measured easy direction for 16 and the anisotropy constant within a factor of two for 10, but another order can reverse its sign. r²SCAN has no unique form for spins that can tilt. On 60 random magnets with small cells, in the DFT code but with smearing, older PAW data and coarser k-meshes, the spin–orbit part in its multicollinear form, which we trust less, differed from the projected form's by a median of 21%, and had the other sign for 6. In the projected form, second variation came within 10% of self-consistent runs for 56 of the 58 of those that had both."}, "notes": ["These values belong to the calculated collinear order, which may well not be the real one, and another order would have others.", "The anisotropy field is 2K/M, the magnetic hardness is √(K/μ₀M²), and the bound on the energy product is for a coercivity as large as that field.", "The anisotropy is for 0 K, and includes the dipolar energy. We haven't tested the orbital moments against measurements.", "An element's sites are numbered as they come in the structure.", "The remaining notes are on the crystal's structure and ground state.", "r²SCAN puts the magnetic metals Cr, Fe and Co too low in energy beside many of their compounds, so one that has been made can seem unstable, most of all where that element is among its competing phases.", "r²SCAN can give a metal moments that are too large, or that the real one lacks, and can choose the wrong order.", "r²SCAN's large moments on Mn made several metals' volumes over 5% too large in our tests."], "values": {"anisotropy_constant_MJ_per_m3": 0.16, "anisotropy_energy_meV_per_magnetic_atom": 0.013, "easy_axis": "c", "direction_is_clear_of_the_k_point_error": true, "anisotropy_field_T": 0.21, "magnetic_hardness_parameter": 0.24, "bound_on_the_energy_product_kJ_per_m3": 288, "spin_magnetisation_T": 1.91, "orbital_moments_μB": {"spins along c": {"Mn1": 0.012, "Mn2": 0.012, "Mn3": 0.019, "Co1": 0.024, "Co2": 0.041, "Ru": 0.069}, "spins along a": {"Mn1": 0.013, "Mn2": 0.011, "Mn3": 0.023, "Co1": 0.025, "Co2": 0.039, "Ru": 0.07}}}, "structure": {"cell": {"a": 2.863, "c": 14.515}, "sites": [["Mn", "1a", 0, 0, 0], ["Mn", "2g", 0, 0, 0.1943], ["Mn", "2g", 0, 0, 0.3889], ["Co", "2h", 0.5, 0.5, 0.0969], ["Co", "2h", 0.5, 0.5, 0.293], ["Ru", "1d", 0.5, 0.5, 0.5]], "relaxed_in": "r²SCAN", "starting_structure": "a calculated one from the Alexandria database"}, "ground_state": {"method": "r²SCAN", "program": "dft", "energy_above_hull_meV_per_atom": 57, "magnetic_order": "ferrimagnetic"}, "notes_on_the_results": {"notes": ["Spin–orbit coupling is added to the collinear state by second variation. In r²SCAN the spin moments within atomic spheres are Mn1 3.02, Mn2 3.11, Mn3 3.13, Co1 1.12, Co2 1.40, Ru −0.53 μB. The magnetic atoms are taken to be those of Mn1, Mn2, Mn3, Co1 and Co2.", "The easy axis is c. Spins at right angles to it, along a, cost 0.0134 meV per magnetic atom more, so K = 0.162 MJ/m³, to within about 0.033 from the k-points and how they are summed.", "In meV per magnetic atom, the energy along a less that along c is made of +0.0166 from spin–orbit coupling in second variation with smearing, +0.0055 from removing the smearing and −0.0087 from the dipolar fields between the atoms (without a sample's shape). Half the change in each element's spin–orbit energy is Mn +0.0220, Co −0.0015, Ru −0.0044. That splits what two elements cause together equally between them, and would add up to the first part if second order were exact.", "Orbital moments are means over a site's atoms, projected on orthogonalised (Löwdin) atomic orbitals, in second variation, and positive where parallel to the atom's spin.", "The dipolar part is summed over the spin density of the run without spin–orbit coupling. It leaves out each atom's field on itself, taking an atom to be all the points that lie nearest to it. With touching spheres as the atoms, it would be −0.0085 meV per magnetic atom, in place of −0.0087.", "In its projected form, r²SCAN sees the spin density only along the direction that is being tested, so a tilt of the spins away from that direction has no exchange field.", "The finest k-mesh has 4,056 points. The directions' energies are summed on it by tetrahedra, which have no smearing but converge more slowly with the k-mesh. The density, the spin and orbital moments and the elements' shares have a Gaussian smearing of 0.1 eV. The PAW data and the cutoff, of 561 eV, are the defaults of the DFT code."]}, "run_times": {"this_property": ["r²SCAN single point (10 atoms, 507 k-points, spin-polarised): 74 s on 4 vCPUs (Intel Xeon).", "NumPy and SciPy, dipolar sum over the spin density: 11 s on 4 vCPUs (Intel Xeon).", "r²SCAN single point with force-theorem magnetic anisotropy, continued from the converged state (10 atoms, 507 k-points, 4,056-point k-mesh for the non-self-consistent bands, spin-polarised): 17 min on 4 vCPUs (Intel Xeon).", "Together these used 75 vCPU-minutes."]}}